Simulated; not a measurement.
{"formula": "Ba2MgGa", "space_group": "R3m", "property": "relaxed structure and formation energy", "method": {"name": "r²SCAN+rVV10", "program": "dft", "known_error": "On layered crystals in our tests, it missed measured formation enthalpies by 0.08 eV per atom and volumes by 1.9% on average. Its competing phases and elements may have used any of our builds. Put on one zero, their energies agreed within 0.13 meV per atom in nine of ten, but about one magnetic run in fifty ended in another state."}, "notes": ["A learned potential took the relaxation's first steps, and DFT finished it. No distortion of lower symmetry was looked for, except any that an order of spins or orbitals brings, so the crystal may be unstable against one.", "The hull is built from a list of measured and predicted phases of these elements, in the same method. Most of those were relaxed by a learned potential and then loosely by DFT, which in a few left the potential's cell as it was.", "A label such as Ba1 counts that element's sites, in the structure's order.", "The formation energy is relative to bcc Ba, hcp Mg and α-Ga."], "caution": "Some of these results are doubtful; see the notes after them.", "values": {"formation_energy_eV_per_atom": -0.227, "energy_above_hull_meV_per_atom": 86, "cohesive_energy_eV_per_atom": 2.55, "band_gap_eV": 0.0, "states_at_fermi_level_per_eV_per_atom": 0.63, "unenhanced_sommerfeld_coefficient_mJ_per_K2_per_mol_of_atoms": 1.49, "density_g_per_cm3": 3.58, "volume_Å3_per_atom": 42.74, "magnetic_order": "antiferromagnetic", "kind_of_order_is_decided_in_this_method": true, "net_moment_μB_per_formula_unit": 0.0, "dimensions_of_bonding": 2, "is_polar": true, "nearest_neighbours_Å": {"Mg–Ga": 2.84, "Ba–Ga": 3.52, "Ba–Mg": 3.56}, "neighbours": {"Ba1": "3 Mg at 3.56 Å and 3 Ga at 3.61 Å", "Ba2": "3 Ga at 3.52 Å and 3 Mg at 3.56 Å", "Mg": "3 Ga at 2.84 Å and 6 Ba at 3.56 Å", "Ga": "3 Mg at 2.84 Å and 6 Ba (3 at 3.52 and 3 at 3.61 Å)"}, "lowest_mixture_of_other_formulas": [{"formula": "Ba3Ga2", "space_group": "C2/c", "share_of_atoms": 0.625, "formation_energy_eV_per_atom": -0.416, "structure_is_by_analogy": true}, {"formula": "BaMg2", "space_group": "P6_3/mmc", "share_of_atoms": 0.375, "formation_energy_eV_per_atom": -0.105, "structure_is_from": "the Materials Project"}], "energy_above_that_mixture_meV_per_atom": 72}, "structure": {"cell": {"a": 4.913, "c": 24.535}, "sites": [["Ba", "3a", 0, 0, 0], ["Ba", "3a", 0, 0, 0.1759], ["Mg", "3a", 0, 0, 0.4213], ["Ga", "3a", 0, 0, 0.7578]], "relaxed_in": "r²SCAN+rVV10", "before_relaxation": {"source": "a calculated one from the Alexandria database", "space_group": "R3m", "cell": {"a": 4.958, "c": 24.544}, "sites": [["Ba", "3a", 0, 0, 0], ["Ba", "3a", 0, 0, 0.1754], ["Mg", "3a", 0, 0, 0.4211], ["Ga", "3a", 0, 0, 0.7578]]}}, "notes_on_the_results": {"notes": ["The states at the Fermi level are averaged over about 0.1 eV. Its bands overlap so little that this average may be what gives it most of them, so they and the Sommerfeld coefficient are only rough.", "The strongest bonds, judged by their lengths, form layers, and the shortest contact between those is Ba–Ba at 4.79 Å.", "The crystal lies 86 meV per atom above another structure of this formula, one from Alexandria in space group Cmcm. That structure has a formation energy of −0.313 eV per atom and 34.5 Å³ per atom, and is listed with 8 atoms in its primitive cell. On its own mesh of k-points, that structure's gap is zero in r²SCAN+rVV10.", "Only some starts reach its moments, and DFT often gives such a metal moments that the real one lacks, so this one's may not be real.", "Any gap is under 0.05 eV, as the valence and conduction bands touch or nearly do."]}, "run_times": {"relaxation_and_ground_state": ["The learned potential PET-MAD, first guess at the structure, which DFT may not use (4 atoms): 11 s on 4 vCPUs (Intel Xeon).", "r²SCAN+rVV10 single point, 13 runs: from 11 s (4 atoms, 242 k-points, light settings) to 39 s (8 atoms, 98 k-points, spin-polarised, light settings) on 4 vCPUs (Intel Xeon), summing to 5.1 min.", "r²SCAN+rVV10 single point, 4 runs (8 atoms, 128 k-points, spin-polarised, light settings): 16 to 34 s each on 16 vCPUs, summing to 96 s.", "r²SCAN+rVV10 relaxation, 6 runs: from 11 s (4 atoms, 1,372 k-points, 4 steps) to 2.5 min (8 atoms, 675 k-points, spin-polarised, 6 steps) on 16 vCPUs, summing to 8.4 min.", "r²SCAN+rVV10 relaxation (4 atoms, 256 k-points, 7 steps): 42 s on 4 vCPUs (Intel Xeon).", "r²SCAN+rVV10 single point with band energies (8 atoms, 675 k-points, bands at 88 k-points, spin-polarised): 80 s on 16 vCPUs (Intel Xeon).", "Together these used 3.4 vCPU-hours."]}}